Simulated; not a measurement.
{"formula": "NaPF6", "space_group": "Fm-3m", "property": "Seebeck coefficient against doping and temperature", "of": {"carriers": "holes"}, "method": {"name": "Boltzmann equation at a constant relaxation time, on HSE06's bands with spin–orbit coupling, as our own script fitted them to its levels and r²SCAN's", "program": "The DFT code and BoltzTraP2 26.3.1", "known_error": "In our only tests with gaps over 1 eV in r²SCAN, on three oxides and TiCoSb, whose gaps reach 2.2 eV, it fell short of all 14 measured coefficients, typically by a third."}, "notes": ["BoltzTraP2 interpolated the bands from 37 k-points that symmetry leaves distinct, and misses further points near the edges by about 1 meV.", "Each mass is that of one parabolic band with as many holes and the same conductivity or Seebeck coefficient.", "While one sign of carrier conducts, the coefficient depends on how the relaxation time changes with energy, and not on its length. The second set of values has scattering in proportion to the density of states, which in doped crystals missed measurements by more, nearly always falling short, and sometimes had the wrong sign.", "Doping only moves the Fermi level in the static crystal's bands, which is crude at 10²¹ per cm³. Phonon drag and polarons are left out, and whether the crystal can be so doped or so heated isn't calculated.", "The remaining notes are on the crystal's structure and ground state.", "A real form can lie above another if it is made at high pressure or temperature. DFT can also misrank two forms, as r²SCAN puts rutile above anatase, and hcp Co above bcc.", "The gap of a halide in r²SCAN is typically 25 to 35% too narrow, by our tests."], "caution": "Some of these results are doubtful; see the notes after them.", "values": {"net_doping_per_cm3": [1e+18, 1e+19, 1e+20, 1e+21], "seebeck_coefficient_microvolt_per_K": {"300 K": [858, 660, 461, 262], "600 K": [900, 702, 504, 304], "900 K": [918, 720, 521, 322]}, "seebeck_coefficient_with_scattering_by_density_of_states_microvolt_per_K": {"300 K": [827, 629, 431, 236], "600 K": [885, 687, 488, 290], "900 K": [910, 712, 514, 315]}, "conductivity_over_relaxation_time_1e18_per_ohm_m_s": {"300 K": [0.003, 0.03, 0.3, 2.9], "600 K": [0.002, 0.02, 0.2, 2.0], "900 K": [0.0015, 0.015, 0.15, 1.4]}, "fermi_level_below_the_valence_band_top_eV": {"300 K": [-0.2, -0.14, -0.08, -0.02], "600 K": [-0.46, -0.34, -0.22, -0.1], "900 K": [-0.72, -0.55, -0.37, -0.19]}, "conductivity_mass_in_electron_masses": {"300 K": [9.4, 9.4, 9.4, 9.6], "600 K": [14, 14, 14, 14], "900 K": [19, 19, 19, 20]}, "seebeck_mass_in_electron_masses": {"300 K": [17, 17, 17, 16], "600 K": [12, 12, 12, 11], "900 K": [8.9, 8.9, 8.9, 8.7]}, "highest_power_factor_over_relaxation_time_1e10_W_per_m_K2_s": {"300 K": 20, "600 K": 18, "900 K": 15}, "doping_at_that_power_factor_per_cm3": {"300 K": 1e+21, "600 K": 1e+21, "900 K": 1e+21}, "seebeck_coefficient_at_that_power_factor_microvolt_per_K": {"300 K": 262, "600 K": 304, "900 K": 322}, "gap_of_these_bands_eV": 9.79}, "structure": {"cell": {"a": 7.759}, "sites": [["Na", "4a", 0, 0, 0], ["P", "4b", 0.5, 0.5, 0.5], ["F", "24e", 0.292, 0, 0]], "relaxed_in": "r²SCAN", "starting_structure": "a measured one from the Crystallography Open Database"}, "ground_state": {"method": "r²SCAN", "program": "dft", "energy_above_hull_meV_per_atom": 8, "magnetic_order": "none"}, "notes_on_the_results": {"notes": ["The holes are so heavy that they may hop rather than move in bands, which the calculation assumes.", "The bands are r²SCAN's, corrected by a fit to HSE06's own levels at 39 k-points. Near the edges the fit misses a point that is left out of it by about 1 meV, on average.", "The bands have a gap of 9.79 eV, against a gap of 8.39 eV in r²SCAN with spin–orbit coupling.", "Within 0.3 eV of their top, the valence bands have maxima at Γ (one valley, shared by 2 bands) and at Γ (one valley, 0.04 eV lower).", "The highest power factor is sought among the dopings of 10¹⁷ to 10²¹ per cm³ that give the coefficient the carriers' own sign, and leave the Fermi level within 0.5 eV of the gap. At 300, 600 and 900 K it is still rising at one of those limits.", "The remaining notes are on the crystal's structure and ground state.", "Its volume ends 6% larger than in the measured structure from which it began, which is beyond the usual error.", "The crystal lies 8 meV per atom above another structure of this formula, one built by analogy with a form of NaAsF₆, in space group R-3."]}, "run_times": {"this_property": ["r²SCAN+SOC single point with band energies, 4 runs (8 atoms, 5×5×5 k-mesh): from 7 s (bands at 2 k-points) to 9 s (bands at 20 k-points) on 4 vCPUs (AMD EPYC), summing to 30 s.", "r²SCAN+SOC single point with band energies (8 atoms, 5×5×5 k-mesh, bands at 38 k-points): 7 s on 16 vCPUs (AMD EPYC).", "Gaussian-process model of a hybrid's correction to the bands, 3 runs: 1 s each on 4 vCPUs (AMD EPYC), summing to 3 s.", "HSE06+SOC single point with band energies, 2 runs (8 atoms, 4×4×4 k-mesh, light settings): 30 s (bands at 6 k-points) and 40 s (bands at 25 k-points) on 16 vCPUs (AMD EPYC).", "BoltzTraP2, band interpolation and Boltzmann transport (8 atoms, 10 bands, 37 irreducible k-points): 8 s on 4 vCPUs (AMD EPYC).", "BoltzTraP2, band interpolation and search for valleys (8 atoms, 10 bands, 37 irreducible k-points): 3 s on 4 vCPUs (AMD EPYC).", "Together these used 23 vCPU-minutes."]}}